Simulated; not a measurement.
{"formula": "MgAl10O16", "space_group": "R3m", "property": "shifts of the vibrations at Γ with pressure", "method": {"name": "harmonic modes at Γ, from force constants by perturbation theory in r²SCAN, in cells with 2% less and more volume, with the shape and atoms relaxed", "program": "The DFT code, with our own scripts for the modes and their slopes", "known_error": "In our tests on 14 insulators without moments, half of 62 measured slopes, all under 10 cm⁻¹ per GPa, were met within 0.4, and nine in ten within 1.1."}, "notes": ["A Grüneisen parameter is −d ln ν/d ln V, and a slope is that times the frequency over the bulk modulus, both at zero pressure and 0 K.", "In our tests, two codes' Grüneisen parameters differed by up to 0.15 for lines above 170 cm⁻¹, and mostly by up to 0.4 for those from 90 to 150, and none under 90 was compared. For a line near 90 cm⁻¹ that pressure softens fast, they were −5.9 and −4.4.", "Polar modes are taken at their transverse frequencies.", "The remaining notes are on the crystal's structure and ground state.", "The gap in r²SCAN is typically 20 to 30% too narrow, by our tests."], "structure": {"cell": {"a": 5.659, "c": 27.115}, "sites": [["Mg", "3a", 0, 0, 0.0002], ["Al", "3a", 0, 0, 0.1186], ["Al", "3a", 0, 0, 0.3121], ["Al", "3a", 0, 0, 0.5], ["Al", "3a", 0, 0, 0.6207], ["Al", "9b", 0.1613, 0.8387, 0.8894], ["Al", "9b", 0.168, 0.832, 0.3964], ["O", "3a", 0, 0, 0.1873], ["O", "3a", 0, 0, 0.4343], ["O", "3a", 0, 0, 0.6873], ["O", "3a", 0, 0, 0.9275], ["O", "9b", 0.1542, 0.8458, 0.2675], ["O", "9b", 0.1654, 0.8346, 0.7625], ["O", "9b", 0.1659, 0.8341, 0.5236], ["O", "9b", 0.1871, 0.8129, 0.0214]], "relaxed_in": "r²SCAN", "starting_structure": "a calculated one from the Materials Project"}, "values": {"highest_mode_slope_cm-1_per_GPa": 4.5, "highest_mode_gruneisen_parameter": 1.04, "least_gruneisen_parameter_of_modes_from_50_cm-1": 0.13, "modes": [{"frequency_cm-1": 143, "symmetry": "E", "allowed_in": "Raman and infrared", "gruneisen_parameter": 0.2, "slope_cm-1_per_GPa": 0.2, "kinetic_energy_and_motion": "Al 52%, O 45%"}, {"frequency_cm-1": 225, "symmetry": "E", "allowed_in": "Raman and infrared", "gruneisen_parameter": 0.6, "slope_cm-1_per_GPa": 0.7, "kinetic_energy_and_motion": "Al 58%, O 35%"}, {"frequency_cm-1": 233, "symmetry": "A2", "allowed_in": "neither Raman nor infrared", "gruneisen_parameter": 1.47, "slope_cm-1_per_GPa": 1.6, "kinetic_energy_and_motion": "Al 66%, O 34%"}, {"frequency_cm-1": 254, "symmetry": "A1", "allowed_in": "Raman and infrared", "gruneisen_parameter": 1.0, "slope_cm-1_per_GPa": 1.2, "kinetic_energy_and_motion": "O 37%, Al 35%, Mg 27%"}, {"frequency_cm-1": 259, "symmetry": "E", "allowed_in": "Raman and infrared", "gruneisen_parameter": 1.06, "slope_cm-1_per_GPa": 1.3, "kinetic_energy_and_motion": "Al 64%, O 36%"}, {"frequency_cm-1": 274, "symmetry": "A2", "allowed_in": "neither Raman nor infrared", "gruneisen_parameter": 0.13, "slope_cm-1_per_GPa": 0.2, "kinetic_energy_and_motion": "Al 72%, O 28%"}, {"frequency_cm-1": 279, "symmetry": "E", "allowed_in": "Raman and infrared", "gruneisen_parameter": 0.7, "slope_cm-1_per_GPa": 0.9, "kinetic_energy_and_motion": "Al 46%, O 43%"}, {"frequency_cm-1": 304, "symmetry": "E", "allowed_in": "Raman and infrared", "gruneisen_parameter": 1.03, "slope_cm-1_per_GPa": 1.5, "kinetic_energy_and_motion": "Al 51%, O 49%"}, {"frequency_cm-1": 308, "symmetry": "A1", "allowed_in": "Raman and infrared", "gruneisen_parameter": 0.89, "slope_cm-1_per_GPa": 1.3, "kinetic_energy_and_motion": "O 40%, Mg 31%, Al 30%"}, {"frequency_cm-1": 317, "symmetry": "E", "allowed_in": "Raman and infrared", "gruneisen_parameter": 0.89, "slope_cm-1_per_GPa": 1.4, "kinetic_energy_and_motion": "Al 37%, Mg 32%, O 30%"}, {"frequency_cm-1": 326, "symmetry": "E", "allowed_in": "Raman and infrared", "gruneisen_parameter": 0.85, "slope_cm-1_per_GPa": 1.3, "kinetic_energy_and_motion": "Al 57%, O 43%"}, {"frequency_cm-1": 341, "symmetry": "A2", "allowed_in": "neither Raman nor infrared", "gruneisen_parameter": 1.08, "slope_cm-1_per_GPa": 1.8, "kinetic_energy_and_motion": "O 93%"}, {"frequency_cm-1": 341, "symmetry": "E", "allowed_in": "Raman and infrared", "gruneisen_parameter": 0.6, "slope_cm-1_per_GPa": 1.0, "kinetic_energy_and_motion": "Al 54%, O 46%"}, {"frequency_cm-1": 342, "symmetry": "A1", "allowed_in": "Raman and infrared", "gruneisen_parameter": 1.11, "slope_cm-1_per_GPa": 1.8, "kinetic_energy_and_motion": "Al 57%, O 35%"}, {"frequency_cm-1": 363, "symmetry": "A1", "allowed_in": "Raman and infrared", "gruneisen_parameter": 0.66, "slope_cm-1_per_GPa": 1.1, "kinetic_energy_and_motion": "Al 63%, O 36%"}, {"frequency_cm-1": 366, "symmetry": "E", "allowed_in": "Raman and infrared", "gruneisen_parameter": 1.45, "slope_cm-1_per_GPa": 2.5, "kinetic_energy_and_motion": "O 62%, Al 37%"}, {"frequency_cm-1": 391, "symmetry": "A2", "allowed_in": "neither Raman nor infrared", "gruneisen_parameter": 1.18, "slope_cm-1_per_GPa": 2.2, "kinetic_energy_and_motion": "O 99%"}, {"frequency_cm-1": 394, "symmetry": "E", "allowed_in": "Raman and infrared", "gruneisen_parameter": 1.07, "slope_cm-1_per_GPa": 2.0, "kinetic_energy_and_motion": "O 89%"}, {"frequency_cm-1": 406, "symmetry": "A1", "allowed_in": "Raman and infrared", "gruneisen_parameter": 1.08, "slope_cm-1_per_GPa": 2.1, "kinetic_energy_and_motion": "Al 51%, O 37%"}, {"frequency_cm-1": 423, "symmetry": "E", "allowed_in": "Raman and infrared", "gruneisen_parameter": 0.82, "slope_cm-1_per_GPa": 1.7, "kinetic_energy_and_motion": "O 69%, Al 30%"}, {"frequency_cm-1": 436, "symmetry": "A1", "allowed_in": "Raman and infrared", "gruneisen_parameter": 0.68, "slope_cm-1_per_GPa": 1.4, "kinetic_energy_and_motion": "O 54%, Al 43%"}, {"frequency_cm-1": 453, "symmetry": "E", "allowed_in": "Raman and infrared", "gruneisen_parameter": 0.92, "slope_cm-1_per_GPa": 2.0, "kinetic_energy_and_motion": "O 53%, Al 43%"}, {"frequency_cm-1": 463, "symmetry": "E", "allowed_in": "Raman and infrared", "gruneisen_parameter": 1.76, "slope_cm-1_per_GPa": 3.9, "kinetic_energy_and_motion": "O 60%, Al 36%; stretches Al–O"}, {"frequency_cm-1": 476, "symmetry": "E", "allowed_in": "Raman and infrared", "gruneisen_parameter": 1.19, "slope_cm-1_per_GPa": 2.7, "kinetic_energy_and_motion": "O 86%"}, {"frequency_cm-1": 489, "symmetry": "E", "allowed_in": "Raman and infrared", "gruneisen_parameter": 1.7, "slope_cm-1_per_GPa": 4.0, "kinetic_energy_and_motion": "O 61%, Al 37%; stretches Al–O"}, {"frequency_cm-1": 521, "symmetry": "A1", "allowed_in": "Raman and infrared", "gruneisen_parameter": 1.06, "slope_cm-1_per_GPa": 2.7, "kinetic_energy_and_motion": "O 74%, Al 26%"}, {"frequency_cm-1": 531, "symmetry": "A1", "allowed_in": "Raman and infrared", "gruneisen_parameter": 1.38, "slope_cm-1_per_GPa": 3.5, "kinetic_energy_and_motion": "O 60%, Al 40%; stretches Al–O"}, {"frequency_cm-1": 534, "symmetry": "E", "allowed_in": "Raman and infrared", "gruneisen_parameter": 1.42, "slope_cm-1_per_GPa": 3.7, "kinetic_energy_and_motion": "O 69%, Al 27%; stretches Al–O"}, {"frequency_cm-1": 552, "symmetry": "A2", "allowed_in": "neither Raman nor infrared", "gruneisen_parameter": 1.52, "slope_cm-1_per_GPa": 4.0, "kinetic_energy_and_motion": "O 72%, Al 28%; stretches Al–O"}, {"frequency_cm-1": 553, "symmetry": "E", "allowed_in": "Raman and infrared", "gruneisen_parameter": 1.38, "slope_cm-1_per_GPa": 3.7, "kinetic_energy_and_motion": "O 52%, Al 48%; stretches Al–O"}, {"frequency_cm-1": 564, "symmetry": "A2", "allowed_in": "neither Raman nor infrared", "gruneisen_parameter": 1.5, "slope_cm-1_per_GPa": 4.1, "kinetic_energy_and_motion": "O 74%, Al 26%; stretches Al–O"}, {"frequency_cm-1": 574, "symmetry": "E", "allowed_in": "Raman and infrared", "gruneisen_parameter": 1.07, "slope_cm-1_per_GPa": 3.0, "kinetic_energy_and_motion": "O 75%, Al 19%"}, {"frequency_cm-1": 587, "symmetry": "A1", "allowed_in": "Raman and infrared", "gruneisen_parameter": 1.53, "slope_cm-1_per_GPa": 4.3, "kinetic_energy_and_motion": "Al 72%, O 26%; stretches Al–O"}, {"frequency_cm-1": 591, "symmetry": "E", "allowed_in": "Raman and infrared", "gruneisen_parameter": 1.49, "slope_cm-1_per_GPa": 4.2, "kinetic_energy_and_motion": "Al 47%, O 47%; stretches Al–O"}, {"frequency_cm-1": 603, "symmetry": "A1", "allowed_in": "Raman and infrared", "gruneisen_parameter": 1.33, "slope_cm-1_per_GPa": 3.9, "kinetic_energy_and_motion": "O 50%, Al 44%"}, {"frequency_cm-1": 618, "symmetry": "E", "allowed_in": "Raman and infrared", "gruneisen_parameter": 1.35, "slope_cm-1_per_GPa": 4.0, "kinetic_energy_and_motion": "O 82%, Al 17%; stretches Al–O"}, {"frequency_cm-1": 621, "symmetry": "A1", "allowed_in": "Raman and infrared", "gruneisen_parameter": 1.64, "slope_cm-1_per_GPa": 4.9, "kinetic_energy_and_motion": "Al 51%, O 49%; stretches Al–O"}, {"frequency_cm-1": 624, "symmetry": "E", "allowed_in": "Raman and infrared", "gruneisen_parameter": 1.02, "slope_cm-1_per_GPa": 3.1, "kinetic_energy_and_motion": "Al 54%, O 46%; stretches Al–O"}, {"frequency_cm-1": 649, "symmetry": "E", "allowed_in": "Raman and infrared", "gruneisen_parameter": 1.04, "slope_cm-1_per_GPa": 3.2, "kinetic_energy_and_motion": "O 76%, Al 20%"}, {"frequency_cm-1": 655, "symmetry": "A1", "allowed_in": "Raman and infrared", "gruneisen_parameter": 1.45, "slope_cm-1_per_GPa": 4.6, "kinetic_energy_and_motion": "Al 52%, O 48%; stretches Al–O"}, {"frequency_cm-1": 667, "symmetry": "A1", "allowed_in": "Raman and infrared", "gruneisen_parameter": 1.13, "slope_cm-1_per_GPa": 3.6, "kinetic_energy_and_motion": "Al 72%, O 28%; stretches Al–O"}, {"frequency_cm-1": 671, "symmetry": "E", "allowed_in": "Raman and infrared", "gruneisen_parameter": 0.9, "slope_cm-1_per_GPa": 2.9, "kinetic_energy_and_motion": "O 75%, Al 23%"}, {"frequency_cm-1": 678, "symmetry": "A1", "allowed_in": "Raman and infrared", "gruneisen_parameter": 1.39, "slope_cm-1_per_GPa": 4.5, "kinetic_energy_and_motion": "O 81%, Al 16%; stretches Al–O"}, {"frequency_cm-1": 704, "symmetry": "E", "allowed_in": "Raman and infrared", "gruneisen_parameter": 1.26, "slope_cm-1_per_GPa": 4.3, "kinetic_energy_and_motion": "O 74%, Al 22%; stretches Al–O"}, {"frequency_cm-1": 743, "symmetry": "A1", "allowed_in": "Raman and infrared", "gruneisen_parameter": 1.29, "slope_cm-1_per_GPa": 4.6, "kinetic_energy_and_motion": "O 90%; stretches Al–O"}, {"frequency_cm-1": 771, "symmetry": "E", "allowed_in": "Raman and infrared", "gruneisen_parameter": 1.43, "slope_cm-1_per_GPa": 5.3, "kinetic_energy_and_motion": "O 73%, Al 27%; stretches Al–O"}, {"frequency_cm-1": 772, "symmetry": "A1", "allowed_in": "Raman and infrared", "gruneisen_parameter": 1.25, "slope_cm-1_per_GPa": 4.6, "kinetic_energy_and_motion": "O 85%; stretches Al–O"}, {"frequency_cm-1": 780, "symmetry": "A1", "allowed_in": "Raman and infrared", "gruneisen_parameter": 1.08, "slope_cm-1_per_GPa": 4.0, "kinetic_energy_and_motion": "O 79%, Al 21%; stretches Al–O"}, {"frequency_cm-1": 813, "symmetry": "E", "allowed_in": "Raman and infrared", "gruneisen_parameter": 1.33, "slope_cm-1_per_GPa": 5.2, "kinetic_energy_and_motion": "O 76%, Al 24%; stretches Al–O"}, {"frequency_cm-1": 818, "symmetry": "A1", "allowed_in": "Raman and infrared", "gruneisen_parameter": 1.16, "slope_cm-1_per_GPa": 4.6, "kinetic_energy_and_motion": "O 90%"}, {"frequency_cm-1": 873, "symmetry": "A1", "allowed_in": "Raman and infrared", "gruneisen_parameter": 1.13, "slope_cm-1_per_GPa": 4.8, "kinetic_energy_and_motion": "O 75%, Al 24%; stretches Al–O"}, {"frequency_cm-1": 894, "symmetry": "A1", "allowed_in": "Raman and infrared", "gruneisen_parameter": 1.04, "slope_cm-1_per_GPa": 4.5, "kinetic_energy_and_motion": "O 79%, Al 20%; stretches Al–O"}], "bulk_modulus_GPa": 208, "percent_change_of_axes_for_1_percent_of_volume": {"a": 0.31, "c": 0.37}}, "ground_state": {"method": "r²SCAN", "program": "dft", "energy_above_hull_meV_per_atom": 30, "magnetic_order": "none"}, "notes_on_the_results": {"notes": ["A separate calculation of its harmonic spectrum, by frozen waves, found no imaginary mode at its own wavevectors."]}, "run_times": {"this_property": ["r²SCAN relaxation in a fixed cell, 5 runs (27 atoms, 196 k-points): from 12 s (2 steps) to 21 s (4 steps) on 16 vCPUs (AMD EPYC), summing to 80 s.", "r²SCAN DFPT Γ-point phonons with their ground state, 3 runs (27 atoms, 32 k-points): 21 to 33 s each on 16 vCPUs (AMD EPYC), summing to 82 s.", "Together these used 43 vCPU-minutes."]}}